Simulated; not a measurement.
{"formula": "CaNi0.5Fe0.5Si2O6", "space_group": "C2/c", "property": "random alloy", "of": {"alloy": "CaNi1-xFexSi2O6", "x": 0.5}, "method": {"name": "r²SCAN+U (U = 2.5 eV on Fe and 2.4 eV on Ni) on a special quasirandom cell of 120 atoms, at 0 K and without the entropy of mixing; the gap is HSE06's without spin–orbit coupling, from that cell's highest filled level to its lowest empty one", "program": "The DFT code, and icet 4.0 for the arrangement", "known_error": "In our tests on 44 magnetic insulators of 3d metals, HSE06 missed the measured gap, mostly an edge of absorption, by 0.7 eV on average, and was usually too wide."}, "notes": ["The gap is that of one small arrangement, whose outermost levels may lie on a few atoms, so it can differ in a larger cell.", "In our tests two codes' mixing energies differed by up to 1.3 meV per atom, which here would be 0.05 eV in the interaction parameter.", "r²SCAN+U can choose the wrong magnetic order for an end member, or give one to a crystal that really has none.", "The cell has only 12 shared sites, so it is a rough stand-in for a random alloy.", "The distances are means over each shared site's 6 nearest atoms."], "caution": "Some of these results are doubtful; see the notes after them.", "values": {"band_gap_eV": 3.55, "mixing_energy_meV_per_atom": 1.1, "interaction_parameter_eV_per_shared_site": 0.045, "formation_energy_eV_per_atom": -2.905, "net_spin_moment_μB_per_atom": null, "mean_sizes_of_spin_moments_in_atomic_spheres_μB": {"Fe": 3.45, "Ni": 1.73}, "density_g_per_cm3": 3.73, "volume_Å3_per_atom": 11.12, "volume_above_vegards_law_percent": 0.0, "mean_nearest_neighbour_distances_Å": {"Ni–O": 2.08, "Fe–O": 2.13}}, "structure": {"cell": {"a": 9.813, "b": 8.952, "c": 5.251, "beta": 105.36}, "sites": [["Ca", "4e", 0, 0.2015, 0.25], [{"Ni": 0.5, "Fe": 0.5}, "4e", 0, 0.5916, 0.25], ["Si", "8f", 0.2124, 0.0928, 0.7685], ["O", "8f", 0.118, 0.4111, 0.1486], ["O", "8f", 0.1382, 0.2489, 0.6774], ["O", "8f", 0.1492, 0.0191, 0.0055]], "relaxed_in": "r²SCAN+U", "starting_structure": "one between the relaxed CaNiSi2O6 and CaFeSi2O6, both begun in the structure of CaNiSi2O6, which is a measured one from the Crystallography Open Database"}, "ground_state": {"method": "r²SCAN+U", "program": "dft", "energy_above_hull_meV_per_atom": 1}, "notes_on_the_results": {"notes": ["The cell's spins were started in the antiferromagnetic order that was found for CaFeSi2O6, with its ions' orbitals filled as in the end members. No other start was tried, so a lower state may exist, and a real alloy's spins may be disordered. The mixing energy is taken from each end member's own lowest state, which for CaNiSi2O6 is antiferromagnetic.", "The cell's net moment of 0.03 μB per atom doesn't count as a value, since it depends on how this one arrangement shares the atoms between the two directions of spin.", "The structure is the supercell's average, in CaNiSi2O6's symmetry, and the atoms lie up to 0.08 Å from its sites. A learned potential took the relaxation's first steps, and DFT finished it.", "The formation energy is relative to fcc Ca, Fe's fitted energy, Ni's fitted energy, diamond Si and O₂'s fitted energy.", "The lowest calculated mixture of competing phases rests on the fitted energy of Ni, with which that metal's compounds are usually off by 0.1 eV for each of its atoms, and seldom by over 0.3. Alloys and other metal-rich compounds of Ni are left out in r²SCAN+U, and one of them might lower the mixture."]}, "run_times": {"this_property": ["r²SCAN+U single point, 8 runs (20 atoms): from 11 s (45 k-points, light settings) to 26 s (168 k-points, spin-polarised) on 4 vCPUs, summing to 2.5 min.", "r²SCAN+U single point, 9 runs (spin-polarised, light settings): from 8 s to 14 s (both of those: 40 atoms, 24 k-points) on 16 vCPUs, summing to 97 s.", "r²SCAN+U single point (40 atoms, 84 k-points, spin-polarised): 4 s on one H100 GPU.", "r²SCAN+U relaxation (20 atoms, 45 k-points, spin-polarised, 5 steps): 20 s on 4 vCPUs (Intel Xeon 6975P-C).", "r²SCAN+U single point with band energies (40 atoms, 84 k-points, bands at 67 k-points, spin-polarised): 47 s on 16 vCPUs (Intel Xeon).", "r²SCAN+U single point with band energies (40 atoms, 84 k-points, bands at 32 k-points, spin-polarised): 97 s on 4 vCPUs (Intel Xeon 6975P-C).", "The learned potential PET-OMat, first guess at the structure, which DFT may not use (20 atoms): 14 s on 4 vCPUs (AMD EPYC).", "r²SCAN+U single point, 9 runs: from 6 s (20 atoms, 48 k-points, light settings) to 24 s (40 atoms, 12 k-points, spin-polarised, light settings) on 4 vCPUs (AMD EPYC), summing to 2.1 min.", "r²SCAN+U single point, 13 runs (spin-polarised): from 8 s (40 atoms, 24 k-points, light settings) to 11 min (120 atoms, 36 k-points) on 16 vCPUs, summing to 14 min.", "r²SCAN+U search for the lowest filling of the orbitals, 2 runs (spin-polarised, light settings): 18 s (40 atoms, 6 k-points) and 27 s (20 atoms, 12 k-points) on 4 vCPUs (AMD EPYC).", "r²SCAN+U relaxation, 2 runs (spin-polarised): 10 s (20 atoms, 48 k-points, 6 steps) and 7.3 min (120 atoms, 12 k-points, 5 steps) on 16 vCPUs.", "r²SCAN+U single point with band energies, 4 runs (spin-polarised): from 23 s (40 atoms, 90 k-points, bands at 25 k-points) to 18 min (120 atoms, 36 k-points, bands at 60 k-points) on 16 vCPUs, summing to 39 min.", "The learned potential PET-OMat, relaxations of the shaken end members, with the choice of their supercell (120 atoms): 57 s on 4 vCPUs (AMD EPYC).", "icet and the learned potential PET-OMat, search for a special quasirandom structure, and its relaxation to start DFT from (120 atoms): 64 s on 4 vCPUs (AMD EPYC).", "r²SCAN+U relaxation, unconverged, 2 runs (120 atoms, 12 k-points, spin-polarised, 6 steps): 11 to 16 min each on 16 vCPUs (Intel Xeon).", "HSE06 single point with band energies (120 atoms, 4 k-points, bands at 2 k-points, spin-polarised): 7.1 min on 32 vCPUs (Intel Xeon).", "Together these used 28 vCPU-hours and 4 s of an H100.", "Its runs, timed or not, include those on its pure end members."]}}